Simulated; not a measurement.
{"formula": "Sr4Fe3RuO12", "space_group": "P4/mmm", "property": "surface energy and work function", "of": {"face": "(0 0 1)", "terminations": ["Fe2O4, with Sr2O2 at 1.89 Å beneath it as cut", "Sr2O2, with FeRuO4 at 1.98 Å beneath it as cut"]}, "method": {"name": "r²SCAN on a slab", "program": "dft", "known_error": "In our r²SCAN tests on four faces of Fe and Ni, work functions were 0.25 to 1.0 eV too low, and Fe's mean surface energy matched measurement; other magnets' are untested."}, "notes": ["The slab was started in the crystal's magnetic order, and no other was tried at the face.", "The surface stress is rough: in our test on one face of a metal, it went from 0.8 to 1.9 N/m with the mesh and the thickness.", "The moments are sizes, for each element's outermost atoms, however deep those lie. Each is within a sphere whose radius is about 0.4 of its atom's shortest bond, so a change in that bond at the face changes the value by that alone.", "The slab's two sides differ, so its energy and stress are their means, and any pair of numbers is in the order of the terminations.", "The slab's atoms weren't shaken in DFT, so any distortion that orders the orbitals at the face may have been missed. In our tests with a U on six faces whose ions have a choice of orbitals, shaking lowered two surface energies, by 12 and 23%.", "The slab is bare and stoichiometric. A learned potential (PET-OMat) chose its cut and starting positions, from which r²SCAN relaxed it, with its middle held. A reconstruction may have been missed, and no other thickness was tried.", "The remaining notes are on the crystal's structure and ground state.", "Without a U, r²SCAN can turn an insulating oxide or halide with moments into a metal.", "r²SCAN can give a metal moments that are too large, or that the real one lacks, and can choose the wrong order."], "caution": "Some of these results are doubtful; see the notes after them.", "structure": {"cell": {"a": 5.486, "c": 7.738}, "sites": [["Sr", "4i", 0, 0.5, 0.2432], ["Fe", "1a", 0, 0, 0], ["Fe", "1b", 0, 0, 0.5], ["Fe", "1c", 0.5, 0.5, 0], ["Ru", "1d", 0.5, 0.5, 0.5], ["O", "2g", 0, 0, 0.2421], ["O", "2h", 0.5, 0.5, 0.2502], ["O", "4j", 0.2451, 0.2451, 0], ["O", "4k", 0.2522, 0.2522, 0.5]], "relaxed_in": "r²SCAN", "starting_structure": "a guess, made by putting other elements into another crystal's structure, and relaxing or resizing it with learned potentials", "slab": {"atoms": 40, "thickness_A": 15.5, "surface_cell": {"a": 5.49, "b": 5.49, "gamma": 90.0}}}, "values": {"mean_surface_energy_J_per_m2": 1.26, "work_function_eV": [5.98, 2.73], "mean_tensile_surface_stress_averaged_over_directions_N_per_m": 2.5, "outer_atoms_move_out_from_slab_middle_A": [{"Fe": -0.07, "O": -0.03}, {"O": 0.05, "Sr": -0.21}], "moment_within_spheres_of_topmost_atoms_μB": [{"Fe": {"least": 2.97, "greatest": 3.59}, "Ru": 1.3}, {"Fe": 3.72, "Ru": 1.39}], "their_moment_within_spheres_in_the_crystal_μB": [{"Fe": {"least": 2.86, "greatest": 3.6}, "Ru": 1.33}, {"Fe": 3.72, "Ru": 1.33}]}, "ground_state": {"method": "r²SCAN", "program": "dft", "energy_above_hull_meV_per_atom": 5, "magnetic_order": "ferrimagnetic"}, "notes_on_the_results": {"notes": ["The cut breaks 26.6 Sr–O (2.70 Å) and 6.6 Fe–O (1.87 to 1.94 Å) bonds per nm², for the two new faces together.", "In r²SCAN+U (U = 2.5 eV on Fe) the crystal is a metal. Here it's relaxed and cut without the U, which our slabs keep only for closed shells, or for magnets with a clear gap. The slab's d or f electrons may still have settled in other orbitals than the crystal's, which isn't checked directly.", "Another cut of this face gives 1.16 J/m², as the mean of its two sides.", "The remaining notes are on the crystal's structure and ground state.", "The ground state leaves out spin–orbit coupling, which is strong on Ru, and can change or remove the moments, and with them the order and any gap."]}, "run_times": {"this_property": ["The learned potential PET-OMat, first guess at the structure, which DFT may not use (20 atoms): 13 s on 4 vCPUs (AMD EPYC).", "The learned potential PET-OMat, screening and relaxations of candidate slabs, 5 runs: from 72 s (at most 96 atoms, 1 face) to 4.1 min (at most 159 atoms, 4 faces) on 16 vCPUs, summing to 12 min.", "r²SCAN relaxation in a fixed cell, 4 runs (spin-polarised, cell with vacuum): from 72 s (40 atoms, 49 k-points, 7 steps) to 5.6 min (60 atoms, 25 k-points, 10 steps) on 16 vCPUs (Intel Xeon), summing to 13 min.", "r²SCAN single point, 7 runs (spin-polarised): from 46 s (20 atoms, 900 k-points) to 4.6 min (40 atoms, 70 k-points, cell with vacuum) on 16 vCPUs (Intel Xeon), summing to 15 min.", "Together these used 11 vCPU-hours.", "These runs were for 4 cuts of its faces together."]}}